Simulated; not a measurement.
{"title": "C₂H₅* → C₂H₅(g), at a surface Ga atom on GaAs(111)A-2×2", "sort": "desorption of a radical", "process": "epitaxy on GaAs from the vapour, or its doping, pretreatment or contamination", "equation": "C₂H₅* → C₂H₅(g)", "surface": "GaAs(111)A-2×2: one Ga vacancy in each 2×2 unit. It is clean but for the reacting site. The site is two bonded surface atoms (Ga and As), of which the first bears C₂H₅ and the second nothing. The step takes place at the first of those two atoms. In the equation, * marks a group on the surface.", "series": [{"series": "desorption of a radical, as the reaction changes (crystal: GaAs; face: (111)A-2×2; cover of the other sites: none; other atom's group: nothing; at a surface Ga atom)", "what_changes": "the reaction", "here": "C₂H₅* → C₂H₅(g)"}, {"series": "desorption of a radical, as the face changes (reaction: C₂H₅* → C₂H₅(g); crystal: GaAs; cover of the other sites: none; other atom's group: nothing)", "what_changes": "the face", "here": "(111)A-2×2, at a surface Ga atom"}, {"series": "desorption of a radical, as the crystal changes (reaction: C₂H₅* → C₂H₅(g); face: (111)A-2×2; cover of the other sites: none; other atom's group: nothing)", "what_changes": "the crystal", "here": "GaAs, at a surface Ga atom"}], "method": {"slab": "The slab has 8 atomic layers, and was built at the bulk's r²SCAN+rVV10 lattice constants. Its lowest two layers are held, as is the underside's ending of H on three dangling bonds in four. The top's reconstruction and cover were chosen, and weren't tested against others. For this record DFT relaxed all but the 33 held atoms of the slab's 109 (Ga₄₅As₄₈C₂H₁₄), in a periodic cell of 13.83 by 13.83 Å at 60° (1.66 nm²) that is 27.5 Å high.", "dft": "Plane-wave PAW DFT in our DFT code, with a cutoff of 510 eV (around which the plane waves fade out), a 2×2 mesh of k-points shifted from Γ by 0.5 and 0.5 of a step, Gaussian smearing of 0.02 eV and a dipole correction. Each gas is one molecule in a box, at the same cutoff. Structures were converged on r²SCAN+rVV10's own forces, to 0.03 eV/Å unless a doubt says otherwise, by our optimiser, in which a learned potential only chooses the next point. Each energy is then a single point with a search for lower electronic states, magnetic ones included. The values in HSE06-D3(BJ), rev-vdW-DF2, RPBE and ωB97M-V are such single points on r²SCAN+rVV10's structures, and not those methods' own minima or saddles. RPBE has no dispersion term, so can put a state that dispersion binds, as it does a large adsorbed molecule, far too high.", "search": "Where a state's sites or forms were searched, that was done with the potential PET-MAD (PET-MAD-S 1.6, learned from r²SCAN without spin), with D3(BJ) added. DFT relaxed the lowest few, and its lowest is given, passing over any that were seen to have split or swapped atoms. A lower form may exist.", "warnings": "The optimiser's points go through the program's interface for dynamics, which can warn of a trajectory's energy whenever the search jumps to an unrelated structure. A real change of electronic state at a given structure shows against its single point, and is then listed as a doubt."}, "known_errors": ["Too few measurements were found to check this sort of step. Against the measured barrier to methyl's desorption from GaAs(001), whose face and coverage needn't be ours, r²SCAN+rVV10 was 0.37 eV too low (19% of its size). On the same structures the error was 0.26 eV (13%) in HSE06-D3(BJ), 0.36 eV (18%) in rev-vdW-DF2, 0.74 eV (38%) in RPBE.", "On our structures, mostly of non-metals, VASP's single points repeated 133 of r²SCAN+rVV10's barriers to 0.008 eV on average (1% of their mean size), and 159 reaction energies to 0.012 eV (1%). A finer k-mesh moved such values by under 0.01 eV on average (under 1%), and by 0.17 eV at most.", "Energies are electronic ones, extrapolated to no smearing, with no zero-point, thermal or entropy terms and no spin–orbit coupling. They hold for this slab and coverage, and the slab's size wasn't varied for this case."], "values": [{"quantity": "desorption energy", "definition": "The energy that it takes to break the Ga–C bond and carry the radical to the gas, with the surface relaxed before and after. No path between the two was calculated.", "eV": {"r²SCAN+rVV10": 1.35, "HSE06-D3(BJ)": 1.26, "rev-vdW-DF2": 1.51, "RPBE": 1.06}, "agreement": "The slab's 3 methods with dispersion agree on the sign, and span 0.25 eV, or 19% of r²SCAN+rVV10's value. RPBE, without dispersion, has the same sign as r²SCAN+rVV10."}], "notes": ["In HSE06-D3(BJ) the total moment of the state “the surface before” doesn't fit the number of electrons, since levels are partly filled over the k-points. A state with a gap may lie lower in that method."], "states": {"about": "All of these are r²SCAN+rVV10's, unless a key names another method. An atom's number is its place in the cell, and a bonded neighbour is any atom within about 1.3 times the sum of the covalent radii, which at a saddle can be a mere contact. Atoms' moments are Hirshfeld's. A slab's gap and edges are those of the whole thin slab at its k-points, surface states and underside included, so they aren't the material's own. Those points omit Γ, so they can overstate even the slab's gap, and serve only to compare states. Where a molecule has no bound empty level, its LUMO is a state of its box. The dipole is the whole cell's, and is positive where its positive end is on top.", "each": [{"state": "the surface before", "formula": "Ga₄₅As₄₈C₂H₁₄", "forms_relaxed_by_dft": 2, "bonded_neighbours_Å": {"Ga4": "C103 1.99, As17 2.47, As13 2.50, As14 2.54", "C103": "H109 1.09, H108 1.10, C104 1.52, Ga4 1.99"}, "bader_charges_e": {"Ga4": 0.88, "C103": -0.33}, "gap_eV": {"r²SCAN+rVV10": 0.0, "HSE06-D3(BJ)": 0.0}, "dipole_e_Å": -0.07, "positions_Å": "Ga4 9.34 3.98 18.14; As13 10.23 1.77 17.38; As14 6.94 3.98 17.29; As17 10.24 6.15 17.38; C103 9.17 3.94 20.12; C104 8.41 2.73 20.65; H108 10.18 3.97 20.53; H109 8.68 4.88 20.43"}, {"state": "the surface after", "formula": "Ga₄₅As₄₈H₉", "forms_relaxed_by_dft": 2, "bonded_neighbours_Å": {"Ga4": "As13 2.40, As17 2.40, As14 2.49"}, "bader_charges_e": {"Ga4": 0.63}, "gap_eV": {"r²SCAN+rVV10": 1.33, "HSE06-D3(BJ)": 1.68}, "band_edges_from_the_vacuum_eV": {"r²SCAN+rVV10": {"highest_filled": -4.57, "lowest_empty": -3.23}, "HSE06-D3(BJ)": {"highest_filled": -4.68, "lowest_empty": -2.99}}, "dipole_e_Å": 0.04, "positions_Å": "Ga4 9.40 3.99 17.44; As13 10.23 1.74 17.41; As14 6.91 4.00 17.30; As17 10.23 6.24 17.41"}, {"state": "C₂H₅ in the gas", "formula": "C₂H₅", "bonded_neighbours_Å": {"C1": "H6 1.08, H7 1.08, C2 1.48"}, "bader_charges_e": {"C1": -0.07}, "moments_muB": {"molecule": 1.0, "C1": 0.74}, "homo_lumo_gap_eV": {"r²SCAN+rVV10": 3.42, "HSE06-D3(BJ)": 4.01}}]}, "run_times": ["relaxations with the learned potential PET-MAD and D3(BJ), 2 runs (102 to 109 atoms): 23 to 38 s each on 8 vCPUs (AMD EPYC).", "r²SCAN+rVV10 relaxation in our DFT code, with the learned potential PET-MAD choosing the steps, 2 runs (109 atoms): 676 to 6,673 s each on 32 vCPUs (Intel Xeon).", "r²SCAN+rVV10 single point in our DFT code, with a search for lower electronic states, 2 runs (109 atoms): 207 to 210 s each on 32 vCPUs (AMD EPYC).", "rev-vdW-DF2 single point in our DFT code, with a search for lower electronic states (109 atoms): 292 s on 32 vCPUs (AMD EPYC 9755).", "RPBE single point in our DFT code, with a search for lower electronic states (109 atoms): 257 s on 32 vCPUs (Intel Xeon).", "HSE06-D3(BJ) single point in our DFT code, with a search for lower electronic states (109 atoms): 907 s on 60 vCPUs (Intel Xeon).", "r²SCAN+rVV10 relaxation in our DFT code, with the learned potential PET-MAD choosing the steps, 2 runs (102 atoms): 227 to 410 s each on 16 vCPUs (AMD EPYC, Intel Xeon).", "r²SCAN+rVV10 single point in our DFT code, with a search for lower electronic states, 2 runs (102 atoms): 571 to 788 s each on 16 vCPUs (Intel Xeon).", "rev-vdW-DF2 single point in our DFT code, with a search for lower electronic states (102 atoms): 377 s on 16 vCPUs (AMD EPYC 9755).", "RPBE single point in our DFT code, with a search for lower electronic states (102 atoms): 339 s on 16 vCPUs (AMD EPYC 9755).", "HSE06-D3(BJ) single point in our DFT code, with a search for lower electronic states (102 atoms): 1,912 s on 32 vCPUs (AMD EPYC 9755).", "ωB97M-V single point in our DFT code, with a search for lower electronic states (102 atoms): 6,812 s on 32 vCPUs (AMD EPYC 9755).", "r²SCAN+rVV10 relaxation of a molecule in our DFT code, with the learned potential PET-MAD choosing the steps (7 atoms): 41 s on 8 vCPUs (AMD EPYC).", "r²SCAN+rVV10 single point of a molecule in our DFT code, with a search for lower electronic states (7 atoms): 25 s on 8 vCPUs (AMD EPYC).", "rev-vdW-DF2 single point of a molecule in our DFT code, with a search for lower electronic states (7 atoms): 16 s on 8 vCPUs (AMD EPYC).", "RPBE single point of a molecule in our DFT code, with a search for lower electronic states (7 atoms): 10 s on 8 vCPUs (AMD EPYC).", "HSE06-D3(BJ) single point of a molecule in our DFT code, with a search for lower electronic states (7 atoms): 13 s on 8 vCPUs (AMD EPYC).", "ωB97M-V single point of a molecule in our DFT code, with a search for lower electronic states (7 atoms): 29 s on 8 vCPUs (AMD EPYC)."]}